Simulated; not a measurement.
{"formula": "ZnScInO4", "space_group": "Imma", "property": "band gap", "method": {"name": "HSE06, without phonons or spin–orbit coupling, but for the values that name the coupling", "program": "dft"}, "notes": ["HSE06's band edges were sought on its k-mesh, at points where the ground state's bands lie at or near their edges, and where its own levels pointed to a narrower gap. So a place that symmetry doesn't fix is usually taken from those bands, and is only rough.", "Coordinates of k are in the reciprocal axes of the conventional cell."], "structure": {"cell": {"a": 6.23, "b": 6.253, "c": 8.833}, "sites": [["Zn", "4e", 0, 0.25, 0.6262], ["Sc", "4c", 0.25, 0.25, 0.25], ["In", "4a", 0, 0, 0], ["O", "8h", 0, 0.0201, 0.2472], ["O", "8i", 0.2401, 0.25, 0.0095]], "relaxed_in": "r²SCAN", "starting_structure": "a calculated one from the Alexandria database"}, "values": {"band_gap_eV": 4.06, "gap_type": "indirect", "valence_top_at": "near k = (0.46, 0, 0)", "conduction_bottom_at": "Γ", "least_direct_gap_eV": 4.15, "least_direct_gap_at": "Γ", "band_gap_with_spin_orbit_eV": 4.06}, "ground_state": {"method": "r²SCAN", "program": "dft", "energy_above_hull_meV_per_atom": 57, "band_gap_eV": 3.01, "magnetic_order": "none"}, "notes_on_the_results": {"notes": ["Spin–orbit coupling doesn't change the gap in r²SCAN on this structure, and so is taken not to change HSE06's."], "on_the_method": {"known_error": "In our tests on crystals other than halides to which it gave 4 to 6 eV, HSE06 missed 14 measured band gaps by 0.4 eV on average, nearly always too narrow, and 28 edges of absorption by as much, either way."}}, "run_times": {"this_property": ["HSE06 single point with band energies (14 atoms, 3×3×3 k-mesh, bands at 7 k-points): 15 s on 16 vCPUs (AMD EPYC).", "r²SCAN+SOC single point with band energies (14 atoms, 4×4×4 k-mesh, with a search for the band edges over many further k-points): 15 s on 16 vCPUs (AMD EPYC).", "Together these used 8.0 vCPU-minutes.", "Of these, the runs added for a study of the band edges with spin–orbit coupling (methods run: r²SCAN+SOC) used 4.0 vCPU-minutes.", "A calculation may also rest on runs that weren't added for it."]}}